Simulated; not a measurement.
{"step": "AlHCl* → AlCl* + H*", "face": "RuAl(100)", "about": "Part of a network of reactions for the thermal atomic layer deposition of RuAl on itself. The slab was cut from the crystal at rev-vdW-DF2's lattice (a = 2.993 Å), and is 8.8 Å thick, with its lowest 57% of atoms held and Al outermost. In rev-vdW-DF2 it had the lowest surface energy of 8 endings of 5 low-index faces that aren't polar, each in its smallest cell, at chemical potentials midway between those of the film's equilibria with its two neighbouring solids. In rev-vdW-DF2's tests of this slab with Cl, CO and an adatom, a finer k-mesh than the energies' moved an energy of adsorption by up to 0.02 eV (0.9%), a wider cell (where the site was the same) by 0.02 eV (0.9%), and more held layers by 0.02 eV (1.2%), where the percentages are of those energies' mean size.", "method": "Plane-wave PAW DFT in our DFT code. rev-vdW-DF2 made the structures and vibrations, from starts that learned potentials proposed, and r²SCAN+rVV10, optB88-vdW and RPBE are single points on those structures. optB88-vdW is close kin to rev-vdW-DF2, so their agreement shows little, and RPBE has no dispersion, so it binds large fragments too weakly. A star marks what is adsorbed. Each fragment is alone in its cell on a clean face, where a film that grows is crowded and rough. Energies are electronic, with no zero-point energy unless they say so. The slab is Al48Ru36, with its lowest 48 atoms held, in a cell of 1.07 nm² by 25 Å, with a dipole correction. Its k-mesh is 2×2 shifted for structures and 3×3 for energies, which are extrapolated from a Gaussian smearing of 0.2 eV. Each energy had a search for lower electronic states. rev-vdW-DF2's also tested for a magnet, and the other methods have spin only where it found one. Wavenumbers are with the slab held still, so by the reduced mass the stretch of a bond to one of its atoms is too low, by up to about half where that atom is much the lighter. Reactants and products are each at their lowest found, and apart, from runs that aren't among those timed here. Atoms count as bonded within 1.22 times the sum of their covalent radii plus 0.1 Å, and hollows of different stacking aren't told apart.", "search": "The learned potential PET-MAD began 18 scans and 40 guesses with the bonds half made, and refined the lowest, which it also tried at 24 other places. Another learned potential climbed from 32 copies of the lowest tops. DFT tried 3 of the lowest paths, and a lower one may exist. Moves between sites and conformers are taken to be faster than the step. One calculator jumped between all these structures, which is the likely cause of any warning on its trajectory's energy.", "known_errors": ["Against 15 barriers of small molecules on Ru, Rh, Ir and NiAl, derived from measurements (three are those of functionals that match molecular beams, one of them RPBE), the mean absolute error was 0.41 eV (46% of the mean size) in rev-vdW-DF2, 0.50 (55%) in r²SCAN+rVV10, 0.35 (39%) in optB88-vdW and 0.16 (18%) in RPBE. On average rev-vdW-DF2 put the 7 from the gas 0.56 eV (77%) too low, the 5 splittings on the surface 0.29 eV (31%) too low and the 3 recombinations 0.28 eV (22%) too high. In rev-vdW-DF2, 29 differences between them of over 0.2 eV (0.87 on average) were 58% off, and 86% had the right sign. So rev-vdW-DF2 missed our pass mark (0.2 eV and 25%, with differences under 50% off and 85% right in sign). RPBE met it. Trends between faces are barely tested. No measured case had a halogen, a precursor or a large ligand, or was on Mo or a silicide.", "In all 26 whole reactions that were checked against tabulated enthalpies (of metal halides, carbonyls and RuO₄), all four methods put the way from the gaseous precursor to the film too far uphill, by a mean 1.6 to 1.9 eV a molecule (47% to 57% of the mean size). Their spread doesn't show this error, and how it's shared among the steps is unknown.", "A random 162 steps were searched again on PET-MAD alone, about three times as hard and from another seed. In rev-vdW-DF2 its top was over 0.1 eV lower (about 14% of a typical barrier) in 24, and that much higher in 11. Only 10 of the lower ones were converged saddles that lead to the products, and those were at most 0.5 eV lower.", "As a test of the program alone, VASP made r²SCAN+rVV10 single points on the same structures for 1099 steps of smaller fragments without spin. Its barriers differed from our DFT code's by a mean 0.004 eV (0.6% of their mean size), and by at most 0.03."], "outcome": "The top is a saddle that was converged on DFT's forces, with a negative curvature along its mode. DFT relaxations from its two sides gave the structures before and after it. Those could stop at 0.05 eV/Å, so either may be a shelf and no true minimum.", "top_above_the_reactants_eV": {"rev-vdW-DF2": 0.87, "r²SCAN+rVV10": 1.16, "optB88-vdW": 0.8, "RPBE": 0.88, "range": "0.36 eV, 39% of their mean size (0.36 eV without RPBE)"}, "reaction_energy_eV": {"rev-vdW-DF2": 0.62, "r²SCAN+rVV10": 0.88, "optB88-vdW": 0.57, "RPBE": 0.54, "range": "0.34 eV, 52% of their mean size (0.31 eV without RPBE)", "signs": "agree"}, "rates": {"about": "By transition-state theory, at kT/h over the highest in free energy of the top and the two sides, with no tunnelling, diffusion or count of equivalent paths. Where two fragments meet, a constant is per site, and is to be multiplied by both coverages. The adsorbate's atoms vibrate harmonically on a rigid slab, with imaginary modes and those under 50 cm⁻¹ raised to that, which understates the entropy of what is loosely bound.", "°C": [200, 300, 400], "forward": {"rev-vdW-DF2_zero_point_change_to_the_top_eV": -0.05, "rev-vdW-DF2_prefactor_over_the_top_at_300_°C_per_s": "8.9e+12", "log10_rate_constant_per_s": {"rev-vdW-DF2": [4.1, 5.7, 6.8], "r²SCAN+rVV10": [1.0, 3.1, 4.6], "optB88-vdW": [4.9, 6.3, 7.4], "RPBE": [4.0, 5.6, 6.7], "range": [3.9, 3.2, 2.8], "range_without_RPBE": [3.9, 3.2, 2.8]}}, "backward": {"rev-vdW-DF2_zero_point_change_to_the_top_eV": -0.01, "rev-vdW-DF2_prefactor_over_the_top_at_300_°C_per_s": "3.2e+12", "log10_rate_constant_per_s": {"rev-vdW-DF2": [9.9, 10.4, 10.7], "r²SCAN+rVV10": [9.5, 10.1, 10.4], "optB88-vdW": [10.1, 10.5, 10.8], "RPBE": [9.0, 9.6, 10.0], "range": [1.1, 0.9, 0.8], "range_without_RPBE": [0.6, 0.4, 0.4]}}}, "in_rev-vdW-DF2": {"apart": {"AlHCl*": "Al to 4 Al and 1 Ru; Cl to 1 Al; H to 1 Al", "AlCl*": "Al to 2 Al; Cl to 1 Al", "H*": "H to 1 Al"}, "along_the_path": {"before": {"eV_against_the_top_on_the_structures_mesh": -0.61, "parting_Al1–H3_Å": 1.76, "bonded": "Al to 2 Al; Cl to 1 Al; H to 1 Al"}, "top": {"eV_against_the_top_on_the_structures_mesh": 0.0, "parting_Al1–H3_Å": 3.44, "bonded": "Al to 1 Al; Cl to 1 Al; H to 1 Al"}, "after": {"eV_against_the_top_on_the_structures_mesh": -0.16, "parting_Al1–H3_Å": 4.45, "bonded": "Al to 2 Al; Cl to 1 Al; H to 1 Al"}}, "at_the_top": {"bonds_to_the_slab_Å": {"Al1–Al(s)": [2.65], "Cl2–Al(s)": [2.44], "H3–Al(s)": [1.63]}, "own_bonds_Å": {"Al1–Cl2": 2.35}, "bader_charge_e": -1.24, "bader_charges_e": {"Al1": 0.45, "Cl2": -0.92, "H3": -0.77}, "work_function_eV": {"clean": 3.36, "with_it": 3.91}, "largest_move_of_a_slab_atom_Å": 0.3, "wavenumbers_cm-1": "64i 66 77 143 169 301 489 507 1659", "structure_Å": "Al1 0.00 0.00 2.49; Cl2 -1.75 1.57 2.55; H3 2.49 2.31 1.93; Al(s) 0.92 -0.16 0.01; Al(s) -1.62 1.52 0.11; Al(s) 2.52 2.33 0.30"}}, "run_times": ["a search for a fragment's poses with the learned potential PET-MAD (87 atoms): 142 s on 16 vCPUs (AMD EPYC).", "a search for a step's saddles with the learned potential PET-MAD (87 atoms): 976 s on 16 vCPUs (AMD EPYC).", "rev-vdW-DF2 search for a saddle and its ends in our DFT code, with the learned potential PET-MAD choosing the steps, 2 runs (87 atoms): 397 to 900 s each on 16 vCPUs (AMD EPYC).", "rev-vdW-DF2 relaxation of a slab in our DFT code (84 atoms): 28 s on 16 vCPUs (AMD EPYC).", "rev-vdW-DF2 single point on a slab in our DFT code, with a search for lower electronic states, 3 runs (84 to 87 atoms): 19 to 308 s each on 16 vCPUs (AMD EPYC).", "r²SCAN+rVV10 single point on a slab in our DFT code, with a search for lower electronic states, 2 runs (84 to 87 atoms): 89 to 186 s each on 16 vCPUs (AMD EPYC).", "optB88-vdW single point on a slab in our DFT code, with a search for lower electronic states, 2 runs (84 to 87 atoms): 42 to 70 s each on 16 vCPUs (AMD EPYC).", "RPBE single point on a slab in our DFT code, with a search for lower electronic states, 2 runs (84 to 87 atoms): 21 to 39 s each on 16 vCPUs (AMD EPYC).", "searches for saddles and their ends with a learned potential, and not DFT (87 atoms): 15 s on one shared H100.", "rev-vdW-DF2 force constants of an adsorbate by finite differences in our DFT code (87 atoms): 211 s on 16 vCPUs (AMD EPYC)."]}